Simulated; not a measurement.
{"stack_from_the_bottom_up": "Ru(0001) | about 15 O atoms per nm² | Rh(111)", "subject": "The electrical resistance and the adhesion of a join that holds foreign atoms, such as an etch, a precursor or the air leaves, as at the floor of a via in a chip's wiring.", "series": ["Ru(0001) | about 15 O atoms per nm² | another conductor (what changes is that conductor, and with it the match of the lattices)", "Rh(111) | about 15 O atoms per nm² | another conductor (what changes is that conductor, and with it the match of the lattices)", "O between Ru(0001) and Rh(111) (what changes is its amount)"], "method": {"structure": "Plane-wave PAW r²SCAN in our DFT code, at 0 K, with a smooth cutoff centred on 540 eV and no spin–orbit coupling. The slab has 99 atoms and 57 Å², with vacuum beyond it and a dipole correction. Its crystals share one plane lattice, at which each bulk was relaxed along the normal. Each lead's outer planes keep that bulk's spacing, and the upper ones move as one block. The rest was relaxed with 12 k-points in the plane and 0.2 eV of Gaussian smearing, without spin.", "search": "The learned potentials PET-MAD-XS and PET-MAD proposed forms, in 720 relaxations and short anneals. Those varied each crystal's translation and twin, the foreign atoms' places, and the number of each lead's atoms at its face (by whole formula units), which come from or go to its bulk. 4 of 4 independent searches ended within 0.01 J/m² of PET-MAD's lowest. r²SCAN relaxed 13 forms, and the lowest that kept both leads' crystals whole is given, whose start PET-MAD had put 0.18 J/m² over its own. The faces, their orientation and the repeat were chosen, and the foreign atoms were kept at the join and from forming a gas's molecules, so their loss wasn't tried.", "resistance": "Landauer transmission at zero bias between two semi-infinite perfect crystals, from plane-wave PAW DFT in our DFT code, in r²SCAN, PBEsol and LAK (the meta-GGA of Lebeda, Aschebrock and Kümmel), all on one structure. The junction's potential comes from a slab of 189 atoms, with about 15 Å or more of each crystal, k-points that span 38 Å or more, a Gaussian smearing of 0.1 eV and no search for lower electronic states. Each crystal's potential comes from a bulk run of its own. The plane waves fade out smoothly around 540 eV in r²SCAN, 510 eV in PBEsol and 570 eV in LAK. The conductance per area, G, is averaged over the electrons' energies at 300 K, with the atoms at rest, and is summed over 100 inequivalent k-points in r²SCAN, on a fixed mesh of 14×14. With G₁ and G₂ the perfect crystals' ballistic conductances, the specific resistance is 1/G − (1/G₁ + 1/G₂)/2, a formula that takes the arriving electrons' directions to be randomised. 1 fΩ m² is 10⁻¹⁵ Ω m².", "adhesion": "The work of separation is the least that was found for a cut at the join, with the foreign atoms free to take any place on either face, so a fast crack may need more. The leads' atoms only relax after each such move, though that can rebuild a face. None comes from or goes to the bulk on parting, so the faces keep any vacancies of the join. The potentials relaxed 881 partings, and r²SCAN their best 6. Those came from two independent searches, whose works agreed within 0.01 J/m². They tried other places for the foreign atoms only in cuts that ran among them or within about a plane of the nearest, though then from any depth, and only relaxed the other cuts. Each half keeps the stack's plane lattice, and was shaken and relaxed by r²SCAN, with no other search for reconstructions. The energies are single points with 28 k-points and 0.15 eV of smearing, extrapolated to none, each with a search for lower electronic states, which tries other magnetic orders in r²SCAN only. PBEsol and RPBE use r²SCAN's structures, scaled evenly to their own mean volume of the two leads."}, "checks_and_errors": {"resistance": "This method missed its lab check. On sharp joins of 27 pairs of elemental metals, the main method differed from the resistances measured in cold, mostly sputtered multilayers by a factor of 1.8 on average, with 16 too high, and several off by over threefold. A magnet counted by a quarter of the sum of its two spins' resistances. Without the 4 pairs that mix most in those samples the mean factor was 1.6. Where two pairs' measurements differ by over 75%, it ordered them rightly 83% of the time. Through a layer of h-BN it was many orders of magnitude under the one measurement, whose transferred sheet may not have been in clean contact. We found no usable measurement for a conducting liner, a residue or a compound's join. As a second code, SIESTA with TBtrans repeated 88 of our smaller junctions in PBEsol, on the same structures and by the same formula. Of those, 53 had a liner or residue, and 81 were drawn at random. It gave no result on 2 more. It hadn't finished 2 more. Our DFT code's whole resistance differed from SIESTA's by a median 1.9%, and by at most 17%.", "adhesion": "Works of adhesion missed our lab check, on 12 similar pairs, nearly all with Cu. Clean cells at 0 K differed from the measurements, most of which were made hot, by 99% of their size on average (10 too high).", "our_tests_of_these_stacks": "In 12 stacks, longer leads with refined k-points moved the resistance by under 4%, but by 9% through graphene. In eight, denser k-points moved the work by under 1%. The structure is far less sure. Nearly tied forms have differed twofold in resistance. In ten such joins a repeat of 1.6 to 2 times the area, with nearly the same amount, changed the resistance by a median 11% and by up to 33%. It changed the work by a median 11% and by up to 43%, except that the weakest join's doubled. Those changes include any misses of the searches. In 12 drawn at random, a search of twice the effort from another seed ended over 0.01 J/m² lower twice and higher twice, by up to 0.09 J/m² (about 4% of a typical work). ", "limits": "A join with foreign atoms is in the lowest form that was found with the conductors' faces free to rearrange, and not as a process would leave it. Leads of one conductor are aligned or twinned, so their clean join has no ordinary grain boundary and little or no resistance, whereas two conductors' has its own. The repeat is too small for wide islands. Semilocal functionals can make an oxide or a halide conduct too well."}, "layers_in_r²SCAN": {"lower Ru": {"crystal": "hcp", "surface_cells": 9, "principal_strains_in_the_plane_percent": [-0.3, -0.3], "strain_along_the_normal_percent": 0.2}, "O": {"atoms": {"O": 9}, "atoms_per_nm2": 15.9, "range_of_their_heights_A": 0.0}, "upper Rh": {"crystal": "fcc", "surface_cells": 9, "principal_strains_in_the_plane_percent": [0.3, 0.3], "strain_along_the_normal_percent": -0.2, "least_angle_between_its_closest_rows_and_those_of_the_crystal_below_deg": 0}, "atoms_added_to_the_lower_and_the_upper_lead's_perfect_face": [0, 0]}, "resistance": {"by_method": {"r²SCAN": {"specific_resistance_fOhm_m2": 0.804, "conductance_per_fOhm_m2": 0.7543, "perfect_crystal's_ballistic_conductance_per_fOhm_m2": {"lower Ru": 1.71, "upper Rh": 2.18}, "percent_of_channels_reflected": {"lower Ru": 56.0, "upper Rh": 65.3}, "percent_that_must_reflect_for_want_of_a_channel_at_the_same_wavevector_of_this_cell": {"lower Ru": 0.0, "upper Rh": 22.0}, "change_in_the_resistance_on_every_other_k_point_percent": 1.2}, "PBEsol": {"specific_resistance_fOhm_m2": 0.707, "conductance_per_fOhm_m2": 0.8129, "perfect_crystal's_ballistic_conductance_per_fOhm_m2": {"lower Ru": 1.7, "upper Rh": 2.17}, "percent_of_channels_reflected": {"lower Ru": 52.3, "upper Rh": 62.6}, "percent_that_must_reflect_for_want_of_a_channel_at_the_same_wavevector_of_this_cell": {"lower Ru": 0.0, "upper Rh": 22.0}, "change_in_the_resistance_on_every_other_k_point_percent": 1.2}, "LAK": {"specific_resistance_fOhm_m2": 0.964, "conductance_per_fOhm_m2": 0.6758, "perfect_crystal's_ballistic_conductance_per_fOhm_m2": {"lower Ru": 1.73, "upper Rh": 2.21}, "percent_of_channels_reflected": {"lower Ru": 60.9, "upper Rh": 69.4}, "percent_that_must_reflect_for_want_of_a_channel_at_the_same_wavevector_of_this_cell": {"lower Ru": 1.0, "upper Rh": 22.0}, "change_in_the_resistance_on_every_other_k_point_percent": 0.6}}, "range_across_methods_as_percent_of_their_mean": 31.2, "what_it_adds_to_a_via_of_10_by_10_nm_in_r²SCAN_ohm": 8.04}, "adhesion": {"the weakest cut": {"work_of_separation_J_m2": {"r²SCAN": 1.31, "PBEsol": 1.24, "RPBE": 0.34}, "O_atoms_on_each_half": {"lower": 7, "upper": 2}, "outer_layers_of_each_relaxed_half_ending_at_its_face": {"lower": "9 Ru / 9 Ru / 7 O", "upper": "9 Rh / 9 Rh / 2 O"}, "work_functions_of_the_parted_faces_in_r²SCAN_eV": {"lower half": 6.44, "upper half": 5.66}}}, "other_low_forms": [{"r²SCAN_energy_over_the_given_form_J_m2": 0.044, "r²SCAN_specific_resistance_fOhm_m2": 0.612}, {"r²SCAN_energy_over_the_given_form_J_m2": 0.112, "atoms_added_to_the_lower_and_the_upper_lead's_perfect_face": [-1, 0], "r²SCAN_specific_resistance_fOhm_m2": 0.97}], "with_copper_for_comparison": {"Cu(111) | about 15 O atoms per nm² | Cu(111)": {"specific_resistance_fOhm_m2": {"r²SCAN": 2.24, "PBEsol": 2.09, "LAK": 2.35}, "work_of_separation_J_m2": {"r²SCAN": 0.81, "PBEsol": 0.86}, "notes": ["On parting, 12 Cu of the leads moved by over 1 Å (up to 3.9), and the work includes whatever that rebuilding gains."]}}, "bonds_and_charges_in_r²SCAN": {"O": {"its_atoms": {"O": {"atoms": 9, "mean_bader_charge_e": -0.89, "mean_hirshfeld_moment_muB": 0.0}}, "their_neighbours": {"O-O": {"shortest_A": 2.7}, "O-Ru": {"shortest_A": 2.04, "within_2.53_A": {"for_each_atom": 3.0, "mean_A": 2.04}}, "O-Rh": {"shortest_A": 2.05, "within_2.5_A": {"for_each_atom": 1.0, "mean_A": 2.05}}}, "the_leads'_atoms_that_it_touches_beyond_that_range": {"Ru": {"atoms": 9, "mean_bader_charge_e": 0.66, "mean_hirshfeld_moment_muB": 0.01}, "Rh": {"atoms": 9, "mean_bader_charge_e": 0.2, "mean_hirshfeld_moment_muB": 0.0}}}, "the leads' deeper relaxed planes": {"lower Ru": {"Ru": {"atoms": 18, "mean_bader_charge_e": 0.01, "mean_hirshfeld_moment_muB": 0.0}}, "upper Rh": {"Rh": {"atoms": 18, "mean_bader_charge_e": 0.01, "mean_hirshfeld_moment_muB": -0.05}}}, "net_bader_charge_e_per_nm2": {"O": -14.2}}, "notes": ["From the bottom up, the repeat's layers of atoms around the O are 9 Ru / 9 Ru / 9 O / 9 Rh, with 2.2, 1.3 and 2.1 Å between their mean heights. One plane there is crossed by no bond of under 3.09 Å between the leads' atoms.", "r²SCAN found moments of up to 0.4 μB in the stack and 0.5 μB in the upper half, counting the slab's far faces. The other methods' single points lost them, so those moments may be an artefact of r²SCAN."], "structure": {"about": "The relaxed slab. Its first 18 atoms and its next 18 are perfect crystal, which the lower and the upper lead continue.", "cell_A": [[8.0879, 0.0, 0.0], [-4.0439, 7.0043, 0.0], [0.0, 0.0, 34.0]], "atoms_A": [["Ru", 0.0, 0.0, 8.635], ["Ru", -1.348, 2.335, 8.635], ["Ru", -2.696, 4.67, 8.635], ["Ru", 2.696, 0.0, 8.635], ["Ru", 1.348, 2.335, 8.635], ["Ru", 0.0, 4.67, 8.635], ["Ru", 5.392, 0.0, 8.635], ["Ru", 4.044, 2.335, 8.635], ["Ru", 2.696, 4.67, 8.635], ["Ru", -2.696, 6.226, 6.5], ["Ru", 0.0, 1.557, 6.5], ["Ru", -1.348, 3.891, 6.5], ["Ru", 0.0, 6.226, 6.5], ["Ru", 2.696, 1.557, 6.5], ["Ru", 1.348, 3.891, 6.5], ["Ru", 2.696, 6.226, 6.5], ["Ru", 5.392, 1.557, 6.5], ["Ru", 4.044, 3.891, 6.5], ["Rh", 2.696, 4.676, 24.988], ["Rh", -2.696, 4.676, 24.988], ["Rh", 0.0, 4.676, 24.988], ["Rh", 1.348, 2.341, 24.988], ["Rh", 4.044, 2.341, 24.988], ["Rh", -1.348, 2.341, 24.988], ["Rh", 0.0, 0.006, 24.988], ["Rh", 2.696, 0.006, 24.988], ["Rh", 5.392, 0.006, 24.988], ["Rh", 1.348, 3.897, 27.178], ["Rh", 4.044, 3.897, 27.178], ["Rh", -1.348, 3.897, 27.178], ["Rh", 0.0, 1.563, 27.178], ["Rh", 2.696, 1.563, 27.178], ["Rh", 5.392, 1.563, 27.178], ["Rh", 2.696, 6.232, 27.178], ["Rh", -2.696, 6.232, 27.178], ["Rh", 0.0, 6.232, 27.178], ["Ru", -2.696, 6.225, 15.073], ["Ru", 0.0, 1.556, 15.073], ["Ru", -1.348, 3.89, 15.073], ["Ru", 0.0, 6.225, 15.073], ["Ru", 2.696, 1.556, 15.073], ["Ru", 1.348, 3.89, 15.073], ["Ru", 2.696, 6.225, 15.073], ["Ru", 5.392, 1.556, 15.073], ["Ru", 4.044, 3.89, 15.073], ["Ru", 0.0, 0.0, 12.905], ["Ru", -1.348, 2.335, 12.905], ["Ru", -2.696, 4.67, 12.905], ["Ru", 2.696, 0.0, 12.905], ["Ru", 1.348, 2.335, 12.905], ["Ru", 0.0, 4.67, 12.905], ["Ru", 5.392, 0.0, 12.905], ["Ru", 4.044, 2.335, 12.905], ["Ru", 2.696, 4.67, 12.905], ["Ru", -2.696, 6.226, 10.758], ["Ru", 0.0, 1.557, 10.758], ["Ru", -1.348, 3.892, 10.758], ["Ru", 0.0, 6.226, 10.758], ["Ru", 2.696, 1.557, 10.758], ["Ru", 1.348, 3.892, 10.758], ["Ru", 2.696, 6.226, 10.758], ["Ru", 5.392, 1.557, 10.758], ["Ru", 4.044, 3.892, 10.758], ["Rh", 2.696, 0.001, 18.44], ["Rh", 5.392, 0.001, 18.44], ["Rh", 0.0, 0.001, 18.44], ["Rh", -2.696, 4.67, 18.44], ["Rh", 0.0, 4.67, 18.44], ["Rh", 2.696, 4.67, 18.44], ["Rh", 4.044, 2.336, 18.44], ["Rh", -1.348, 2.336, 18.44], ["Rh", 1.348, 2.336, 18.44], ["Rh", -2.696, 6.226, 20.618], ["Rh", 0.0, 6.226, 20.618], ["Rh", 2.696, 6.226, 20.618], ["Rh", 4.044, 3.892, 20.618], ["Rh", -1.348, 3.892, 20.618], ["Rh", 1.348, 3.892, 20.618], ["Rh", 2.696, 1.557, 20.618], ["Rh", 5.392, 1.557, 20.618], ["Rh", 0.0, 1.557, 20.618], ["Rh", 4.044, 5.452, 22.814], ["Rh", -1.348, 5.452, 22.814], ["Rh", 1.348, 5.452, 22.814], ["Rh", 2.696, 3.117, 22.814], ["Rh", 5.392, 3.117, 22.814], ["Rh", 0.0, 3.117, 22.814], ["Rh", 1.348, 0.782, 22.814], ["Rh", 4.044, 0.782, 22.814], ["Rh", 6.74, 0.782, 22.814], ["O", 0.0, 4.669, 16.389], ["O", 1.348, 2.334, 16.389], ["O", 2.696, -0.001, 16.389], ["O", 2.696, 4.669, 16.389], ["O", -1.348, 2.334, 16.389], ["O", 4.044, 2.334, 16.389], ["O", 5.392, -0.001, 16.389], ["O", -2.696, 4.669, 16.389], ["O", 0.0, -0.001, 16.389]]}, "run_times": ["r²SCAN relaxation of a bulk crystal, in our DFT code, 2 runs (1 to 2 atoms): 5 to 13 s each on 8 vCPUs (AMD EPYC).", "r²SCAN relaxation of the bulk crystals on their common plane lattice, in our DFT code (1 atoms): 24 s on 16 vCPUs (AMD EPYC).", "search for the stack's forms with the learned potentials PET-MAD-XS and PET-MAD, 4 runs (99 atoms): 748 to 1,207 s each on 16 vCPUs (AMD EPYC, Intel Xeon).", "r²SCAN relaxation of the stack, in our DFT code, 13 runs (97 to 99 atoms): 397 to 714 s each on 16 vCPUs (AMD EPYC).", "r²SCAN single point of a strained bulk crystal, in our DFT code, 2 runs (1 to 2 atoms): 24 to 25 s each on 16 vCPUs (AMD EPYC).", "r²SCAN single point, in our DFT code, in which at least one calculation stopped for want of memory, 3 runs: 544 to 723 s each on 16 vCPUs (AMD EPYC).", "r²SCAN single point, in our DFT code, 3 runs (98 to 99 atoms): 1,223 to 1,463 s each on 32 vCPUs (AMD EPYC).", "search for the weakest cut with the learned potentials PET-MAD-XS and PET-MAD, 2 runs (99 atoms): 259 to 280 s each on 16 vCPUs (AMD EPYC).", "r²SCAN relaxation of one of the parted halves, in our DFT code, 12 runs (47 to 52 atoms): 61 to 282 s each on 16 vCPUs (AMD EPYC, Intel Xeon).", "r²SCAN single point, in our DFT code, 2 runs (47 to 52 atoms): 2,977 to 4,888 s each on 16 vCPUs (Intel Xeon).", "PBEsol relaxation of a bulk crystal, in our DFT code, 2 runs (1 to 2 atoms): 4 to 8 s each on 16 vCPUs (AMD EPYC).", "PBEsol single point, in our DFT code, 2 runs (47 to 52 atoms): 308 to 406 s each on 16 vCPUs (AMD EPYC, Intel Xeon 6975P-C).", "RPBE relaxation of a bulk crystal, in our DFT code, 2 runs (1 to 2 atoms): 6 s each on 16 vCPUs (AMD EPYC).", "RPBE single point, in our DFT code, 2 runs (47 to 52 atoms): 362 to 628 s each on 16 vCPUs (Intel Xeon, Intel Xeon 6975P-C).", "PBEsol single point, in our DFT code (99 atoms): 26 s on one H100.", "RPBE single point, in our DFT code (99 atoms): 38 s on one H100.", "r²SCAN transmission in our DFT code, 3 runs (188 to 189 atoms): 88 to 112 s each on one H100.", "PBEsol transmission in our DFT code (189 atoms): 99 s on one H100.", "LAK transmission in our DFT code (189 atoms): 122 s on one H100."]}